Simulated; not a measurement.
{"formula": "Zr2TiNi4Sb4", "space_group": "I-42m", "property": "Seebeck coefficient against doping and temperature", "of": {"carriers": "electrons"}, "method": {"name": "Boltzmann equation at a constant relaxation time, on HSE06's bands with spin–orbit coupling, as our own script fitted them to its levels and r²SCAN's", "program": "The DFT code and BoltzTraP2 26.3.1", "known_error": "In our tests on 16 doped crystals with gaps under 1 eV in r²SCAN, it missed 66 measured coefficients by 20 μV/K in the median, and nine in ten by under 70."}, "notes": ["BoltzTraP2 interpolated the bands from 191 k-points that symmetry leaves distinct, and misses further points near the edges by about 3 meV.", "In an intermetallic compound of a transition metal, HSE06 can make the gap far too wide.", "Each mass is that of one parabolic band with as many electrons and the same conductivity or Seebeck coefficient. Those are of the electrons alone, and count the undoped crystal's own among them.", "The values without an axis are for grains of all orientations side by side.", "While one sign of carrier conducts, the coefficient depends on how the relaxation time changes with energy, and not on its length. The second set of values has scattering in proportion to the density of states, which in doped crystals missed measurements by more, nearly always falling short, and sometimes had the wrong sign.", "Doping only moves the Fermi level in the static crystal's bands, which is crude at 10²¹ per cm³. Phonon drag and polarons are left out, and whether the crystal can be so doped or so heated isn't calculated."], "caution": "Some of these results are doubtful; see the notes after them.", "structure": {"cell": {"a": 6.006, "c": 11.909}, "sites": [["Zr", "4d", 0, 0.5, 0.25], ["Ti", "2a", 0, 0, 0], ["Ni", "8i", 0.234, 0.234, 0.1254], ["Sb", "4c", 0, 0.5, 0], ["Sb", "4e", 0, 0, 0.2633]], "relaxed_in": "r²SCAN", "starting_structure": "a calculated one from the Open Quantum Materials Database"}, "values": {"net_doping_per_cm3": [1e+18, 1e+19, 1e+20, 1e+21], "seebeck_coefficient_microvolt_per_K": {"300 K": [-522, -328, -155, -52], "600 K": [-594, -432, -243, -98], "900 K": [-131, -421, -302, -136]}, "seebeck_coefficient_with_scattering_by_density_of_states_microvolt_per_K": {"300 K": [-445, -253, -101, -10], "600 K": [-521, -356, -172, -41], "900 K": [-95, -346, -224, -72]}, "seebeck_coefficient_by_axis_microvolt_per_K": {"a": {"300 K": [-542, -347, -174, -60], "600 K": [-582, -456, -265, -112], "900 K": [23, -395, -323, -151]}, "c": {"300 K": [-510, -314, -140, -39], "600 K": [-605, -410, -221, -78], "900 K": [-475, -454, -275, -113]}}, "conductivity_over_relaxation_time_1e18_per_ohm_m_s": {"300 K": [0.039, 0.39, 4.0, 37], "600 K": [0.041, 0.39, 3.9, 36], "900 K": [0.2, 0.43, 3.7, 34]}, "conductivity_over_relaxation_time_by_axis_1e18_per_ohm_m_s": {"a": {"300 K": [0.023, 0.23, 2.6, 32], "600 K": [0.03, 0.28, 2.9, 32], "900 K": [0.21, 0.35, 3.0, 31]}, "c": {"300 K": [0.072, 0.71, 6.8, 46], "600 K": [0.064, 0.62, 5.9, 43], "900 K": [0.19, 0.57, 5.1, 39]}}, "undoped_seebeck_coefficient_microvolt_per_K": {"600 K": -7, "900 K": -44}, "undoped_seebeck_coefficient_with_scattering_by_density_of_states_microvolt_per_K": {"600 K": -16, "900 K": -20}, "undoped_seebeck_coefficient_by_axis_microvolt_per_K": {"a": {"600 K": 258, "900 K": 112}, "c": {"600 K": -715, "900 K": -456}}, "undoped_conductivity_over_relaxation_time_1e18_per_ohm_m_s": {"600 K": 0.012, "900 K": 0.2}, "undoped_conductivity_over_relaxation_time_by_axis_1e18_per_ohm_m_s": {"a": {"600 K": 0.013, "900 K": 0.22}, "c": {"600 K": 0.0098, "900 K": 0.16}}, "undoped_carriers_of_each_sign_per_cm3": {"600 K": 1.5e+17, "900 K": 2.8e+18}, "fermi_level_above_the_conduction_band_bottom_eV": {"300 K": [-0.08, -0.02, 0.06, 0.25], "600 K": [-0.23, -0.11, 0.02, 0.23], "900 K": [-0.32, -0.23, -0.04, 0.21]}, "conductivity_mass_in_electron_masses": {"300 K": [0.72, 0.72, 0.7, 0.76], "600 K": [0.72, 0.72, 0.72, 0.79], "900 K": [0.75, 0.75, 0.76, 0.83]}, "seebeck_mass_in_electron_masses": {"300 K": [1.2, 1.3, 1.4, 1.7], "600 K": [1.4, 1.4, 1.5, 1.8], "900 K": [1.6, 1.6, 1.6, 1.8]}, "highest_power_factor_over_relaxation_time_1e10_W_per_m_K2_s": {"300 K": 10, "600 K": 34, "900 K": 63}, "doping_at_that_power_factor_per_cm3": {"300 K": 2e+20, "600 K": 1e+21, "900 K": 1e+21}, "seebeck_coefficient_at_that_power_factor_microvolt_per_K": {"300 K": -111, "600 K": -98, "900 K": -136}, "with_a_coefficient_of_at_least_100_microvolt_per_K": {"highest_power_factor_over_relaxation_time_1e10_W_per_m_K2_s": {"600 K": 34}, "doping_at_that_power_factor_per_cm3": {"600 K": 1e+21}, "seebeck_coefficient_at_that_power_factor_microvolt_per_K": {"600 K": -100}}, "gap_of_these_bands_eV": 0.69}, "ground_state": {"method": "r²SCAN", "program": "dft", "energy_above_hull_meV_per_atom": 13, "magnetic_order": "none"}, "notes_on_the_results": {"notes": ["The bands are r²SCAN's, corrected by a fit to HSE06's own levels at 35 k-points. Near the edges the fit misses a point that is left out of it by about 8 meV, on average.", "The bands have a gap of 0.69 eV, against a gap of 0.63 eV in r²SCAN with spin–orbit coupling. HSE06 was made self-consistent on a thin k-mesh, which can widen a narrow gap by about 0.05 eV.", "Within 0.3 eV of their bottom, the conduction bands have minima at the zone-boundary point k = (0, 0, 1) (one valley), at the zone-boundary point k = (0, 0, 1) (one valley, 0.05 eV higher) and at the zone-boundary point k = (0, 0, 1) (one valley, 0.08 eV higher). Here k is in the reciprocal axes of the conventional cell. Valleys with a barrier of under 15 meV between them count as one.", "The undoped crystal's own electrons and holes change the coefficient by 10 μV/K or more up to 10¹⁸ per cm³ at 600 K and up to 10¹⁹ at 900 K, and the second set's often at heavier doping and lower temperature too. Those values hang on the gap, and on giving electrons and holes the same relaxation time.", "The undoped values hang on the gap, and the coefficient above all on the assumption that electrons and holes have the same relaxation time. At 300 K the gap is too wide for the sums to give them.", "The highest power factor is sought among the dopings of 10¹⁷ to 10²¹ per cm³ that give the coefficient the carriers' own sign, and leave the Fermi level within 0.5 eV of the gap. At 600 and 900 K it is still rising at one of those limits. At 600 K its coefficient is under 100 μV/K in size, so the carriers' own conduction of heat would leave a poor thermoelectric.", "The remaining notes are on the crystal's structure and ground state.", "Without spin–orbit coupling, a narrow gap in r²SCAN of a compound of Sb, Te, Hg or Tl can be too wide as well as too narrow."]}, "run_times": {"this_property": ["r²SCAN+SOC single point with band energies, 7 runs (11 atoms, 5×5×5 k-mesh): from 25 s (bands at 5 k-points) to 69 s (bands at 60 k-points) on 16 vCPUs (Intel Xeon), summing to 5.2 min.", "Gaussian-process model of a hybrid's correction to the bands, 3 runs: 2 to 3 s each on 4 vCPUs (AMD EPYC), summing to 7 s.", "HSE06+SOC single point with band energies, 2 runs (11 atoms, 16 k-points, light settings): 4.9 min (bands at 12 k-points) and 7.0 min (bands at 18 k-points) on 16 vCPUs (Intel Xeon).", "BoltzTraP2, band interpolation and Boltzmann transport (11 atoms, 20 bands, 191 irreducible k-points): 8 s on 4 vCPUs (AMD EPYC).", "BoltzTraP2, band interpolation and search for valleys (11 atoms, 20 bands, 191 irreducible k-points): 4 s on 4 vCPUs (AMD EPYC).", "Together these used 4.6 vCPU-hours."]}}